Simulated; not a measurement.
{"material": "amorphous As₃₆Ge₂₄Te₄₀", "nominal_atomic_percent": {"As": 36.0, "Ge": 24.0, "Te": 40.0}, "how_its_cells_were_made": "A learned potential (a NEP) cooled 6 melts of about 100 atoms (starting temperature 1200 K) at 0.7 K/ps, under 0.3 GPa, and another, PET-MAD, annealed them. VASP, in r²SCAN+rVV10 without spin, then relaxed each glass's atoms and volume at 0 K. The melts were cooled under a load, which was chosen to bring six trial glasses near their measured densities. So fast a quench leaves more disorder than a real glass has, and the composition may really crystallise or unmix.", "cells": 6, "density": {"method": "The volume that VASP's r²SCAN+rVV10 gave after the learned potential's quench.", "known_error": "It was about 4% under the measured density in 32 chalcogenide glasses and films.", "g_per_cm3": 5.18}, "thermal_conductivity": {"method": "Calculated by the harmonic theory of Allen and Feldman, in r²SCAN+rVV10 without spin, by our plane-wave PAW DFT code. That relaxed each cell's atoms again at its volume, to 0.003 eV/Å, and found its force constants by perturbation theory, at 300 eV and Γ. They were interpolated to 4×4×4 wavevectors, with the long-ranged forces of the Born charges. Those forces are left out in cells 1, 2, 3, 4 and 6, where the filled and empty levels at that k-point, which may be a defect's, lie within 0.5 eV, and the levels there are smeared by 0.05 eV. A mode's diffusivity sums its couplings to the others by the heat flux, and we gave that sum's delta function a Gaussian's standard deviation of 0.37 to 0.38 meV, which is four spacings of the lower half of the modes. The modes have Bose–Einstein statistics, and the structure is frozen at every temperature. Anharmonicity, the long free paths of sound waves, any electrons' heat and a film's interfaces are left out.", "known_error": "It usually reads low, and it failed its check on changes. For about 35 chalcogenide glasses and films at room temperature, it gave a median of about 0.75 of the measured value, and 0.6 to 1.15 for eight in ten. Most bulk selenides read about 0.7, as did Ge₂Sb₂Te₅, the best-measured film, while one laboratory's films and two Te-rich glasses mostly read high. It followed the changes among bulk Ge–Ga–Se glasses, but among like tellurides it did worse than assuming none. Other temperatures are unchecked, and many such glasses soften or crystallise below 600 K.", "numerical_tests": "In tests on about ten chalcogenide cells, another k-point moved the value at 300 K by up to 4%, and the recommended 500 eV by about 1% at most. Leaving out the Born charges' forces lowered it by 2 to 6%. VASP's force constants, with our own sum, gave 7% more in one cell. Twice the atoms moved GeSe₂'s by −1 ± 3%.", "cautions": ["Some of these results are doubtful; see the notes after them."], "at_300_k_w_per_m_k": 0.141, "its_standard_error_over_the_cells": 0.003, "by_cell_at_300_k_w_per_m_k": {"1": 0.137, "2": 0.151, "3": 0.129, "4": 0.144, "5": 0.139, "6": 0.145}, "thermal_diffusivity_at_300_k_mm2_per_s": 0.109, "by_temperature_w_per_m_k": {"100 K": 0.13, "150 K": 0.136, "200 K": 0.139, "250 K": 0.14, "300 K": 0.141, "400 K": 0.142, "500 K": 0.142, "600 K": 0.142}, "notes_on_the_results": {"cautions": ["In cell 6, some interpolated modes away from Γ are imaginary, and are left out."]}}, "minimum_thermal_conductivity": {"method": "Cahill and Pohl's formula, for comparison, with the speeds of sound from Voigt's averages of VASP's r²SCAN+rVV10 elastic constants. For those a learned potential proposed how the ions follow a strain.", "known_error": "It reads high. For about 35 chalcogenides, the value at 300 K was a median 1.3 times the measured one, and 1.1 to 2.1 for eight in ten. Such cells' Young's moduli average about 14% under the measured ones, so the speeds are probably a little low.", "longitudinal_and_transverse_speeds_km_per_s": [2.5, 1.38], "at_300_k_w_per_m_k": 0.29, "at_high_temperature_w_per_m_k": 0.3}, "thermodynamics": {"method": "Our harmonic sums over the same r²SCAN+rVV10 modes of our DFT code, at constant volume.", "known_error": "They weren't checked against measurements. They leave out anharmonicity, expansion, the glass transition and the configurational entropy.", "heat_capacity_j_per_g_k": {"100 K": 0.191, "150 K": 0.223, "200 K": 0.238, "250 K": 0.246, "300 K": 0.25, "400 K": 0.255, "500 K": 0.257, "600 K": 0.258}, "vibrational_entropy_at_300_k_j_per_k_and_mole_of_atoms": 42.8, "zero_point_energy_mev_per_atom": 24.2}, "vibrations": {"method": "Our sums over the same harmonic r²SCAN+rVV10 modes and Allen–Feldman diffusivities of our DFT code, with the cells pooled. A participation ratio is 1 where all atoms share a mode's energy equally.", "known_error": "They weren't checked against measurements. In four cells of various glasses, VASP's wavenumbers agreed within about 5 cm⁻¹ (root mean square). So small a cell describes the lowest band poorly, and overstates a localised mode's participation ratio.", "columns": ["per cent of the modes", "their mean diffusivity in mm²/s", "per cent of the conductivity at 300 K", "their mean participation ratio at Γ", "per cent of the infrared intensity at Γ, by the Born charges of cell 5"], "by_wavenumber_per_cm": {"0 to 20": [1.9, 0.571, 10.4, 0.28, 0.8], "20 to 40": [9.0, 0.296, 25.6, 0.41, 2.6], "40 to 60": [12.5, 0.203, 24.3, 0.41, 4.8], "60 to 80": [12.6, 0.151, 18.1, 0.43, 7.1], "80 to 100": [10.0, 0.101, 9.6, 0.41, 5.4], "100 to 120": [6.4, 0.057, 3.4, 0.28, 6.3], "120 to 140": [4.8, 0.028, 1.3, 0.16, 7.1], "140 to 160": [4.3, 0.019, 0.7, 0.12, 9.2], "160 to 180": [4.5, 0.016, 0.6, 0.1, 6.0], "180 to 200": [6.8, 0.019, 1.2, 0.13, 12.3], "200 to 220": [9.2, 0.024, 2.0, 0.16, 17.6], "220 to 240": [9.3, 0.022, 1.8, 0.15, 10.3], "240 to 260": [6.2, 0.015, 0.8, 0.1, 7.6], "260 to 280": [2.4, 0.005, 0.1, 0.05, 3.0], "280 to 300": [0.1, 0.001, 0.0, 0.02, 0.0]}}, "run_times": ["r²SCAN+rVV10 relaxation, perturbation theory and Allen–Feldman sums in our DFT code, 5 runs (100 atoms): 930 to 1,367 s each on 16 vCPUs (AMD EPYC).", "r²SCAN+rVV10 relaxation, perturbation theory with a field and Allen–Feldman sums in our DFT code (100 atoms): 1,169 s on 16 vCPUs (AMD EPYC)."]}